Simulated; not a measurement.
{"formula": "BiCu6O8Br", "space_group": "Fm-3m", "property": "a calculation that gave no result", "of": {"calculation": "magnetocrystalline anisotropy", "settings": {"functional": "r2SCAN", "self-consistent": false}}, "method": {"name": "magnetocrystalline anisotropy, for the crystal as relaxed in r²SCAN+U (U = 3 eV on Cu)", "program": "dft"}, "notes": ["The remaining notes are on the crystal's structure and ground state.", "In our tests on ten oxides and oxychlorides of divalent Cu, the gap in r²SCAN with a U missed measured ones by 0.4 eV on average, and was from 1.0 too narrow to 0.4 too wide.", "r²SCAN+U can choose the wrong magnetic order, or give one to a crystal that really has none.", "Where Cu is beyond divalent, the gap and the moments can be false: r²SCAN with a U gave both to LaCuO₃, whose films are paramagnetic metals (Wang et al., arXiv:2504.07369, 2025)."], "caution": "The crystal's structure or ground state is in some doubt; see the notes after the results.", "structure": {"cell": {"a": 9.256}, "sites": [["Bi", "4a", 0, 0, 0], ["Cu", "24d", 0, 0.25, 0.25], ["Br", "4b", 0.5, 0.5, 0.5], ["O", "32f", 0.1408, 0.1408, 0.1408]], "relaxed_in": "r²SCAN+U (U = 3 eV on Cu)", "starting_structure": "a calculated one, made by putting other elements into a structure from the Materials Project or the Crystallography Open Database and relaxing it with the learned potential PET-OMat"}, "ground_state": {"method": "r²SCAN+U", "program": "dft", "energy_above_hull_meV_per_atom": 0, "magnetic_order": "antiferromagnetic"}, "notes_on_the_results": {"notes": ["The anisotropy is not settled, since spin–orbit coupling cants the spins or mixes the levels too strongly for second variation to hold. Second variation gives K = −4.17 MJ/m³, which isn't given as a value. Spin–orbit coupling is added to the collinear state by second variation. In r²SCAN the spin moments within atomic spheres are Cu ±0.58, O ±0.07 μB. This calculation leaves out the U, so its moments and gap differ from the ground state's. The finest k-mesh has 864 points, with 214 empty bands and a smearing of 0.1 eV.", "The remaining notes are on the crystal's structure and ground state.", "In its magnetic order, a distortion shifts atoms by up to 0.05 Å, which is averaged out in the structure that is given.", "The ground state's band edges weren't searched for again with spin–orbit coupling, so its gap with that may be too wide."]}, "run_times": {"this_calculation": ["r²SCAN single point with force-theorem magnetic anisotropy, 3 runs (32 atoms, spin-polarised): from 2.8 min (32 k-points) to 30 min (108 k-points, 864-point k-mesh for the non-self-consistent bands) on 16 vCPUs, summing to 36 min.", "pymatgen, Ewald sums of magnetic dipoles: 1 s on 4 vCPUs (AMD EPYC).", "Together these used 9.6 vCPU-hours."]}}